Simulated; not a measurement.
{"step": "CHCHCH* → CHCHC* + H*", "face": "tetragonal WSi₂(112)", "about": "Part of a network of reactions for the thermal atomic layer deposition of WSi2 on itself. The slab was cut from the crystal at rev-vdW-DF2's lattice (a = 3.226, c = 7.858 Å), and is 8.4 Å thick, with its lowest 57% of atoms held and Si outermost. In rev-vdW-DF2 it had the lowest surface energy of 19 endings of 9 low-index faces that aren't polar, each in its smallest cell, at chemical potentials midway between those of the film's equilibria with its two neighbouring solids. In rev-vdW-DF2's tests of this slab with Cl, CO and an adatom, a finer k-mesh than the energies' moved an energy of adsorption by up to 0.005 eV (0.3%), a wider cell (where the site was the same) by 0.04 eV (2.4%), and more held layers by 0.09 eV (5.5%), where the percentages are of those energies' mean size. Its outer atoms shift off their symmetric places, in patterns that lie within 0.02 eV a cell of one another. The film is taken to be this form of the crystal, though it may grow in another, or be amorphous.", "method": "Plane-wave PAW DFT in our DFT code. rev-vdW-DF2 made the structures and vibrations, from starts that learned potentials proposed, and r²SCAN+rVV10, optB88-vdW and RPBE are single points on those structures. optB88-vdW is close kin to rev-vdW-DF2, so their agreement shows little, and RPBE has no dispersion, so it binds large fragments too weakly. A star marks what is adsorbed. Each fragment is alone in its cell on a clean face, where a film that grows is crowded and rough. Energies are electronic, with no zero-point energy unless they say so. The slab is W24Si60, with its lowest 48 atoms held, in a cell of 1.24 nm² by 25 Å, with a dipole correction. Its k-mesh is 2×2 shifted for structures and 3×3 for energies, which are extrapolated from a Gaussian smearing of 0.2 eV. Each energy had a search for lower electronic states. rev-vdW-DF2's also tested for a magnet, and the other methods have spin only where it found one. Wavenumbers are with the slab held still, so by the reduced mass the stretch of a bond to one of its atoms is too low, by up to about half where that atom is much the lighter. Reactants and products are each at their lowest found, and apart, from runs that aren't among those timed here. Atoms count as bonded within 1.22 times the sum of their covalent radii plus 0.1 Å, and hollows of different stacking aren't told apart.", "search": "The learned potential PET-MAD began 18 scans and 40 guesses with the bonds half made, and refined the lowest, which it also tried at 24 other places. Another learned potential climbed from 32 copies of the lowest tops. DFT tried 2 of the lowest paths, and a lower one may exist. Moves between sites and conformers are taken to be faster than the step. One calculator jumped between all these structures, which is the likely cause of any warning on its trajectory's energy.", "known_errors": ["Against 15 barriers of small molecules on Ru, Rh, Ir and NiAl, derived from measurements (three are those of functionals that match molecular beams, one of them RPBE), the mean absolute error was 0.41 eV (46% of the mean size) in rev-vdW-DF2, 0.50 (55%) in r²SCAN+rVV10, 0.35 (39%) in optB88-vdW and 0.16 (18%) in RPBE. On average rev-vdW-DF2 put the 7 from the gas 0.56 eV (77%) too low, the 5 splittings on the surface 0.29 eV (31%) too low and the 3 recombinations 0.28 eV (22%) too high. In rev-vdW-DF2, 29 differences between them of over 0.2 eV (0.87 on average) were 58% off, and 86% had the right sign. So rev-vdW-DF2 missed our pass mark (0.2 eV and 25%, with differences under 50% off and 85% right in sign). RPBE met it. Trends between faces are barely tested. No measured case had a halogen, a precursor or a large ligand, or was on Mo or a silicide.", "A random 162 steps were searched again on PET-MAD alone, about three times as hard and from another seed. In rev-vdW-DF2 its top was over 0.1 eV lower (about 14% of a typical barrier) in 24, and that much higher in 11. Only 10 of the lower ones were converged saddles that lead to the products, and those were at most 0.5 eV lower.", "As a test of the program alone, VASP made r²SCAN+rVV10 single points on the same structures for 1099 steps of smaller fragments without spin. Its barriers differed from our DFT code's by a mean 0.004 eV (0.6% of their mean size), and by at most 0.03."], "outcome": "The top is a saddle that was converged on DFT's forces, with a negative curvature along its mode. DFT relaxations from its two sides gave the structures before and after it. Those could stop at 0.05 eV/Å, so either may be a shelf and no true minimum.", "top_above_the_reactants_eV": {"rev-vdW-DF2": 0.81, "r²SCAN+rVV10": 0.9, "optB88-vdW": 0.83, "RPBE": 0.87, "range": "0.09 eV, 11% of their mean size (0.09 eV without RPBE)"}, "reaction_energy_eV": {"rev-vdW-DF2": -0.54, "r²SCAN+rVV10": -0.54, "optB88-vdW": -0.57, "RPBE": -0.52, "range": "0.05 eV, 9% of their mean size (0.03 eV without RPBE)", "signs": "agree"}, "rates": {"about": "By transition-state theory, at kT/h over the highest in free energy of the top and the two sides, with no tunnelling, diffusion or count of equivalent paths. Where two fragments meet, a constant is per site, and is to be multiplied by both coverages. The adsorbate's atoms vibrate harmonically on a rigid slab, with imaginary modes and those under 50 cm⁻¹ raised to that, which understates the entropy of what is loosely bound.", "°C": [200, 300, 400], "forward": {"rev-vdW-DF2_zero_point_change_to_the_top_eV": -0.13, "rev-vdW-DF2_prefactor_over_the_top_at_300_°C_per_s": "8.1e+12", "log10_rate_constant_per_s": {"rev-vdW-DF2": [5.7, 7.0, 7.9], "r²SCAN+rVV10": [4.7, 6.2, 7.2], "optB88-vdW": [5.4, 6.8, 7.7], "RPBE": [5.0, 6.5, 7.5], "range": [1.0, 0.8, 0.7], "range_without_RPBE": [1.0, 0.8, 0.7]}}, "backward": {"rev-vdW-DF2_zero_point_change_to_the_top_eV": -0.05, "rev-vdW-DF2_prefactor_over_the_top_at_300_°C_per_s": "1.0e+13", "log10_rate_constant_per_s": {"rev-vdW-DF2": [-0.8, 1.6, 3.4], "r²SCAN+rVV10": [-1.8, 0.8, 2.7], "optB88-vdW": [-1.4, 1.2, 3.0], "RPBE": [-1.2, 1.3, 3.1], "range": [1.0, 0.8, 0.7], "range_without_RPBE": [1.0, 0.8, 0.7]}}}, "in_rev-vdW-DF2": {"apart": {"CHCHCH*": "C to 1 Si and 1 W; C to 1 Si", "CHCHC*": "C to 2 Si and 1 W; C to 1 Si", "H*": "H to 1 Si"}, "along_the_path": {"before": {"eV_against_the_top_on_the_structures_mesh": -0.52, "parting_C5–H6_Å": 1.12, "bonded": "C to 1 Si; C to 1 Si and 1 W"}, "top": {"eV_against_the_top_on_the_structures_mesh": 0.0, "parting_C5–H6_Å": 1.62, "bonded": "C to 1 Si; C to 2 Si and 1 W; H to 1 Si"}, "after": {"eV_against_the_top_on_the_structures_mesh": -0.94, "parting_C5–H6_Å": 2.7, "bonded": "C to 1 Si; C to 2 Si and 1 W; H to 1 Si"}}, "at_the_top": {"bonds_to_the_slab_Å": {"C1–Si(s)": [1.87], "C5–Si(s)": [1.88, 2.34], "C5–W(s)": [2.14], "H6–Si(s)": [1.58]}, "own_bonds_Å": {"C1–H2": 1.09, "C1–C3": 1.36, "C3–H4": 1.1, "C3–C5": 1.47}, "bader_charge_e": -2.13, "bader_charges_e": {"C1": -0.71, "H2": 0.04, "C3": 0.0, "H4": 0.03, "C5": -1.09, "H6": -0.41}, "work_function_eV": {"clean": 4.63, "with_it": 4.33}, "d_band_centre_of_the_bonded_atoms_when_clean_eV": -0.31, "largest_move_of_a_slab_atom_Å": 0.45, "wavenumbers_cm-1": "925i 133 240 343 436 498 524 673 695 755 921 1011 1127 1275 1443 1755 3004 3060", "structure_Å": "C1 0.00 0.00 1.79; H2 -0.55 -0.33 2.68; C3 0.66 1.19 1.80; H4 0.65 1.82 2.70; C5 1.30 1.72 0.59; H6 2.65 2.21 1.34; Si(s) -0.08 -0.77 0.09; W(s) 1.60 0.62 -1.23; Si(s) 0.65 3.17 -0.43; Si(s) 3.57 2.00 0.07"}}, "run_times": ["a search for a fragment's poses with the learned potential PET-MAD (90 atoms): 478 s on 16 vCPUs (AMD EPYC).", "a search for a step's saddles with the learned potential PET-MAD (90 atoms): 531 s on 16 vCPUs (Intel Xeon).", "rev-vdW-DF2 search for a saddle and its ends in our DFT code, with the learned potential PET-MAD choosing the steps, 2 runs (90 atoms): 407 to 454 s each on 16 vCPUs (AMD EPYC).", "rev-vdW-DF2 relaxation of a slab in our DFT code (84 atoms): 26 s on 16 vCPUs (AMD EPYC).", "rev-vdW-DF2 single point on a slab in our DFT code, with a search for lower electronic states, 3 runs (84 to 90 atoms): 16 to 252 s each on 16 vCPUs (AMD EPYC).", "r²SCAN+rVV10 single point on a slab in our DFT code, with a search for lower electronic states, 2 runs (84 to 90 atoms): 82 to 120 s each on 16 vCPUs (AMD EPYC).", "optB88-vdW single point on a slab in our DFT code, with a search for lower electronic states, 2 runs (84 to 90 atoms): 29 to 38 s each on 16 vCPUs (AMD EPYC).", "RPBE single point on a slab in our DFT code, with a search for lower electronic states, 2 runs (84 to 90 atoms): 19 to 105 s each on 16 vCPUs (AMD EPYC, Intel Xeon).", "searches for saddles and their ends with a learned potential, and not DFT (90 atoms): 11 s on one shared H100.", "rev-vdW-DF2 force constants of an adsorbate by finite differences in our DFT code (90 atoms): 724 s on 16 vCPUs (Intel Xeon)."]}